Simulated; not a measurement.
{"formula": "CdAlSbPo", "space_group": "R3m", "property": "refractive index and optical absorption", "method": {"name": "r²SCAN with spin–orbit coupling, by independent particles, with the shift that would give HSE06's gap without the coupling, and without excitons, local fields or phonons", "program": "dft"}, "notes": ["Optical spectrum by independent particles, in the DFT code with r²SCAN and spin–orbit coupling, on the structure that r²SCAN+rVV10 relaxed, without excitons, local fields or phonons. Each transition is smeared by 0.1 eV, which limits how well an onset is placed.", "The remaining notes are on the crystal's structure and ground state.", "Nearly all the compounds of Po from which the hull is built are copies of like elements' compounds, so a missing competing phase is likelier than usual.", "Without spin–orbit coupling, the gap in r²SCAN+rVV10 of a compound of Pb, Bi or Po can be far wider than the real one, as it is in PbTe and Bi₂Te₃.", "With spin–orbit coupling a gap in r²SCAN+rVV10 is usually too narrow, so it needn't be nearer the real one than the gap without."], "caution": "Some of these results are doubtful; see the notes after them.", "values": {"refractive_index_at_589_nm": null, "onset_of_direct_absorption_at_1_per_μm_eV": null}, "structure": {"cell": {"a": 4.49, "c": 22.643}, "sites": [["Cd", "3a", 0, 0, 0], ["Al", "3a", 0, 0, 0.4902], ["Sb", "3a", 0, 0, 0.1224], ["Po", "3a", 0, 0, 0.6113]], "relaxed_in": "r²SCAN+rVV10", "starting_structure": "a guess, made by putting other elements into another crystal's structure, with its cell estimated from like compounds, by learned potentials and a fit to DFT's volumes"}, "ground_state": {"method": "r²SCAN+rVV10", "program": "dft", "energy_above_hull_meV_per_atom": 43, "magnetic_order": "none"}, "notes_on_the_results": {"notes": ["Since the unshifted direct gap with the coupling is so narrow, none of the figures in these notes is given as a value.", "Every transition is moved up by 0.22 eV, which without the coupling would make the least direct gap 0.89 eV, as in HSE06. The coupling narrows r²SCAN's least direct gap by 0.65 eV, to 0.01 eV, which the shift makes 0.23 eV. It narrows r²SCAN's band gap by 0.65 eV, and the same change turns the 0.89 eV in HSE06 into 0.23 eV.", "Averaged over polarisations, absorption reaches 1 per μm (10⁴ cm⁻¹) at 0.23 eV, which is at the band gap of 0.23 eV, and 10 per μm at 0.23 eV. At 589 nm (2.10 eV) it is 25 per μm.", "Some polarisation reaches 1 per μm at 0.23 eV, and at 0.59 eV all of them do, a spread of 0.36 eV. By axis, it is first reached at 0.23 eV across c and 0.59 eV along c.", "Up to 7 eV, the mean ε₂, smoothed by 0.1 eV, has a peak of 18 at 4.0 eV.", "With the ions held, the mean permittivity is 396.71 in the static limit, for a long-wave index of 19.92 and a birefringence of 20.786. At 589 nm the mean refractive index is 3.15 (2.78 across c and 3.81 along c), with a birefringence of 1.032. That photon's energy lies above the direct gap, so the index there is the real part of a complex one, and can change fast with the wavelength. The mean index doesn't rise from 656 nm to 486, where it is 3.28 and 3.22, so it has no Abbe number.", "Sunlight (AM1.5G) offers 69.0 mA/cm² above the band gap of 0.23 eV, of which a film 500 nm thick on a mirror, with no reflection at its front, absorbs 69.0. With only the radiative loss of a perfect absorber with that gap, the film's efficiency would be 2.4%.", "Without the coupling, by the same functional and shift, absorption would reach 1 per μm at 1.03 eV, which is 0.14 eV above its band gap of 0.89 eV; the spread between polarisations would be 0.19 eV; at 589 nm the absorption would be 7.4 per μm and the index 3.89; the film's efficiency would be 25.4%.", "The shift exceeds the unshifted direct gap with the coupling, so the strength of the absorption near the edge is uncertain. The coupling could be strong enough here to have inverted the bands, which this crystal's symmetry wouldn't show. If it has, this isn't an ordinary insulator's spectrum. With the coupling the unshifted direct gap is under 0.15 eV. In this sum one k-point at so narrow a gap stands for its whole cell of the mesh, or is missed, so the absorption near the edge and the permittivity can be out several times over."], "on_the_method": {"known_error": "Our tests don't cover a spectrum that fails its checks."}}, "run_times": {"this_property": ["r²SCAN single point, 2 runs (4 atoms): 8 s (64 k-points) and 12 s (338 k-points) on 4 vCPUs (Intel Xeon).", "r²SCAN single point with band energies, 2 runs (4 atoms, 196 k-points): 9 s (bands at 3 k-points) and 23 s (bands at 98 k-points) on 4 vCPUs (Intel Xeon).", "HSE06 single point with band energies (4 atoms, 108 k-points, bands at 1 k-point): 11 s on 16 vCPUs (Intel Xeon).", "r²SCAN+SOC single point with band energies (4 atoms, 108 k-points, with a search for the band edges over many further k-points): 56 s on 16 vCPUs (Intel Xeon).", "r²SCAN+SOC ground state and band symmetries (4 atoms, 6×6×6 k-mesh): 30 s on 16 vCPUs (Intel Xeon).", "r²SCAN+SOC single point with independent-particle optics (4 atoms, 256 k-points, 16,384-point k-mesh for the optics, 48 empty bands): 41 min on 16 vCPUs (Intel Xeon).", "r²SCAN single point with independent-particle optics (4 atoms, 256 k-points, 16,384-point k-mesh for the optics, 24 empty bands): 3.8 min on 16 vCPUs (Intel Xeon).", "r²SCAN single point with independent-particle optics (4 atoms, 256 k-points, 24 empty bands, k·p interpolation between the k-points): 8.4 min on 4 vCPUs (Intel Xeon).", "Together these used 13 vCPU-hours."]}}